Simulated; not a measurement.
{"formula": "CrMn2GaC", "space_group": "P4/mmm", "property": "orbital make-up of the electronic states", "method": {"name": "r²SCAN, with Löwdin's projections of the states", "program": "our DFT code", "known_error": "In our tests on 61 crystals, our DFT code and VASP agreed within 0.05 eV on a centre and 1 point on a share nine times in ten, but another choice of orbitals often changes a share by 10 to 60% of itself, and typically moves a centre by 0.1 eV, or by 0.3 for an early metal's d and 0.7 for a metal's p."}, "notes": ["Our DFT code projects the states on free atoms' orbitals, made orthogonal by Löwdin's method, and our own script averages over energy, so counts and shares are approximate.", "A shell's centre is the mean energy of the middle 80% of its filled states, over all its element's atoms, and its marks are the means around their 10% and 90% points. Its count includes its share of the bonds, so a formally empty shell has one too.", "Energies are from the Fermi level, and states are counted down to −12 eV, or −17 for Cr 3d, Ga 4s, Ga 4p and C 2p. A shell may have gaps between its marks, so its centre is a mean and needn't be a level. Weight in a distant band can pull a mark far out, and the centre too.", "Densities of states are of both spins, and are converged to about 5%, except beside narrow peaks and in dips. Those at the Fermi level are averaged over about 0.1 eV, so beside a steep edge they take in its tail.", "The rest of the states lies in shells that aren't named, such as most elements' outer s, or in no orbital, as between the atoms. Most metals' empty p shells aren't projected on, so their neighbours' counts and shares take in part of that weight.", "The remaining notes are on the crystal's structure and ground state.", "r²SCAN puts the magnetic metals Cr, Fe and Co too low in energy beside many of their compounds, so one that has been made can seem unstable, most of all where that element is among its competing phases.", "r²SCAN can give a metal moments that are too large, or that the real one lacks, and can choose the wrong order."], "caution": "The crystal's structure or ground state is in some doubt; see the notes after the results.", "structure": {"cell": {"a": 3.961, "c": 3.872}, "sites": [["Cr", "1a", 0, 0, 0], ["Mn", "2e", 0, 0.5, 0.5], ["Ga", "1c", 0.5, 0.5, 0], ["C", "1b", 0, 0, 0.5]], "relaxed_in": "r²SCAN", "starting_structure": "a calculated one, made by putting other elements into a structure from the Materials Project or the Crystallography Open Database and relaxing it with the learned potential PET-OMat"}, "values": {"filled_shells": {"Cr 3d": {"electrons_per_atom": 5.2, "centre_eV": -1.93, "lower_mark_eV": -5.7, "upper_mark_eV": -0.5}, "Mn 3d": {"electrons_per_atom": 5.5, "centre_eV": -2.8, "lower_mark_eV": -5.2, "upper_mark_eV": -0.9}, "Ga 4s": {"electrons_per_atom": 1.3, "centre_eV": -7.2, "lower_mark_eV": -8.3, "upper_mark_eV": -3.4}, "Ga 4p": {"electrons_per_atom": 2.6, "centre_eV": -3.13, "lower_mark_eV": -6.3, "upper_mark_eV": -1.0}, "C 2p": {"electrons_per_atom": 3.5, "centre_eV": -4.67, "lower_mark_eV": -6.7, "upper_mark_eV": -1.8}}, "states_at_the_fermi_level_per_eV_per_atom": 0.38, "mean_states_per_eV_per_atom_in_ranges_from_the_fermi_level": {"−1.5 to 0 eV": 0.81, "−0.3 to 0 eV": 0.41, "0 to 0.3 eV": 0.35, "0 to 1.5 eV": 0.52}, "shares_at_the_fermi_level_percent": {"Cr 3d": 41, "Mn 3d": 40, "Ga 4p": 7, "C 2p": 5, "Ga 4s": 1, "the rest": 7}, "states_at_the_fermi_level_per_eV_per_atom_of_its_element": {"Cr 3d": 0.77, "Mn 3d": 0.37, "Ga 4s": 0.012, "Ga 4p": 0.14, "C 2p": 0.085}}, "ground_state": {"method": "r²SCAN", "program": "our DFT code", "energy_above_hull_meV_per_atom": 11, "magnetic_order": "antiferromagnetic"}, "notes_on_the_results": {"notes": ["Within 1.5 eV of the Fermi level the density of states, per eV and atom and averaged over about 0.1 eV, is highest (1.16) at −1.00 eV. It stays above half of that from −1.73 to −0.38 eV, which reaches beyond those 1.5 eV. Within 1.5 eV of the Fermi level it is lowest (0.20) at +0.60 eV.", "The remaining notes are on the crystal's structure and ground state.", "The crystal's relaxation began in space group P4/mbm with 10 atoms in the primitive cell, and ended within 0.03 Å of the higher symmetry of space group P4/mmm.", "In its magnetic order, a distortion strains the crystal by up to 1.9%, which is averaged out in the structure that is given."]}, "run_times": {"this_property": ["Our DFT code, r²SCAN single point with density of states (20 atoms, 210 k-points, 1,296-point k-mesh for the density of states, spin-polarised): 75 s on 16 vCPUs (AMD EPYC)."]}}